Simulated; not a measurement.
{"formula": "Sr2SiO4", "space_group": "P2_1/m", "property": "spin–orbit splittings at the band edges", "method": {"name": "r²SCAN with spin–orbit coupling", "program": "dft", "known_error": "In our tests on 11 semiconductors with no atom heavier than tellurium, r²SCAN's split-off energies were typically 5% under the measured ones (in Carrier and Wei, arXiv:cond-mat/0403409), while its gaps are usually too narrow, and its spin splittings have had only one test against measurement (Sakano et al., arXiv:1205.3005)."}, "notes": ["The bands, and so the gap, were made self-consistent with spin–orbit coupling, with no atom moved.", "The crystal has an inversion, which with time reversal keeps every level twofold, so no band's spins are split.", "Coordinates of k are in the reciprocal axes of the conventional cell.", "The remaining notes are on the crystal's structure and ground state.", "The gap in r²SCAN is typically 20 to 30% too narrow, by our tests."], "caution": "The crystal's structure or ground state is in some doubt; see the notes after the results.", "structure": {"cell": {"a": 5.542, "b": 5.695, "c": 6.951, "beta": 109.13}, "sites": [["Sr", "2e", 0.1879, 0.25, 0.027], ["Sr", "2e", 0.2982, 0.25, 0.5721], ["Si", "2e", 0.7625, 0.25, 0.2073], ["O", "2e", 0.5642, 0.25, 0.3374], ["O", "2e", 0.6141, 0.25, 0.9604], ["O", "4f", 0.0461, 0.5232, 0.7361]], "relaxed_in": "r²SCAN", "starting_structure": "a calculated one from the Alexandria database"}, "values": {"r²SCAN_gap_without_the_coupling_eV": 5.26, "r²SCAN_gap_with_the_coupling_eV": 5.26, "valence_top_at": "near k = (0.37, 0.01, −0.4)", "conduction_bottom_at": "Γ", "valence_spin_splitting_meV": 0, "valence_spin_splitting_coefficient_α_eV_Å": 0, "conduction_spin_splitting_meV": 0, "conduction_spin_splitting_coefficient_α_eV_Å": 0}, "ground_state": {"method": "r²SCAN", "program": "dft", "energy_above_hull_meV_per_atom": 72, "magnetic_order": "none"}, "notes_on_the_results": {"notes": ["Without the coupling, neither edge is a threefold level that lies clear of the other bands, so no split-off energy is given.", "The remaining notes are on the crystal's structure and ground state.", "The crystal lies 72 meV per atom above another structure of this formula, one from the Materials Project in space group P2_1/c."]}, "run_times": {"this_property": ["r²SCAN+SOC single point with band energies (14 atoms, 48 k-points, with a search for the band edges over many further k-points): 16 s on 16 vCPUs (AMD EPYC)."]}}